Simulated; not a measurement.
{"formula": "MnCoRuSn", "space_group": "F-43m", "property": "Mössbauer parameters", "of": {"nucleus": "119Sn"}, "method": {"name": "r²SCAN", "program": "dft", "known_error": "In our tests its isomer shifts missed 27 measured ones by 0.12 mm/s on average, and its splittings were typically a quarter off, and too large for tin(II)."}, "notes": ["The parameters are for atoms at rest. Velocities are for the γ ray of 23.87 keV. The splitting has the sign of eQVzz, for the excited level's tabulated quadrupole moment Q of −132 mb (Stone, IAEA, INDC(NDS)-0833, 2021).", "The hyperfine field rests on the calculated magnetic order, leaves out its orbital and dipolar parts, and isn't given as a value. At Sb in Pd₂MnSb it was 15% too large (Phys. Rev. C 13, OSTI 7362589).", "The isomer shift is against CaSnO₃ or SnO₂, from the density at the nucleus by a straight line that is fitted to the measured shifts of 27 sites. How well it ranks similar crystals hasn't been tested.", "Spin–orbit coupling is left out, which can move the gradients at and beside Sn. In our tests it moved some heavy elements' by next to nothing, and Bi's in Bi₂Se₃ by over half.", "The gradients are those of the magnetic state, whose order, uneven filling of the orbitals or slight distortion can give a site a gradient or an asymmetry that the structure's symmetry forbids.", "The remaining notes are on the crystal's structure and ground state.", "r²SCAN puts the magnetic metals Cr, Fe and Co too low in energy beside many of their compounds, so one that has been made can seem unstable, most of all where that element is among its competing phases.", "r²SCAN can give a metal moments that are too large, or that the real one lacks, and can choose the wrong order."], "caution": "The crystal's structure or ground state is in some doubt; see the notes after the results.", "structure": {"cell": {"a": 6.145}, "sites": [["Mn", "4a", 0, 0, 0], ["Co", "4c", 0.25, 0.25, 0.25], ["Ru", "4d", 0.75, 0.75, 0.75], ["Sn", "4b", 0.5, 0.5, 0.5]], "relaxed_in": "r²SCAN", "starting_structure": "a calculated one from the Open Quantum Materials Database"}, "values": {"sites": {"Sn": {"isomer_shift_mm_per_s": 1.24, "quadrupole_splitting_mm_per_s": -0.2, "Vzz_1e21_V_per_m2": 2.46, "asymmetry": 0, "Vzz_axis": "along ⟨111⟩ (along its bonds to Co and Ru)", "contact_hyperfine_field_T": null}}}, "ground_state": {"method": "r²SCAN", "program": "dft", "energy_above_hull_meV_per_atom": 39, "magnetic_order": "antiferromagnetic"}, "notes_on_the_results": {"notes": ["At Sn the calculation gives a contact hyperfine field of size 5.7 T.", "By Löwdin's projections, Sn's valence shell holds 1.34 s and 3.13 p electrons, of which the p orbital along the axis of Vzz holds 1.04 electrons, and the two across it 1.05 each on average. These counts move charge from anions to cations, so they compare only between sites with like neighbours, and to about 0.03 electron. In our tests an imbalance of under 0.2 electron followed the gradient poorly. In a few test crystals an s electron was worth about +3.6 mm/s of shift, and a p electron −0.4.", "The structure's symmetry would allow no gradient at Sn, but the magnetic order, or a distortion too slight to be shown, breaks that symmetry.", "The remaining notes are on the crystal's structure and ground state.", "In its magnetic order, a distortion shifts atoms by up to 0.04 Å, which is averaged out in the structure that is given."]}, "run_times": {"this_property": ["r²SCAN single point with electric field gradients, 2 runs (8 atoms, spin-polarised): 87 s (1,728 k-points) and 3.3 min (4,000 k-points) on 16 vCPUs (AMD EPYC).", "r²SCAN single point (8 atoms, 864 k-points, spin-polarised): 54 s on 16 vCPUs (AMD EPYC).", "Together these used 91 vCPU-minutes."]}}